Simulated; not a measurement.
{"formula": "Sr4Mn3O10", "space_group": "I4/mmm", "property": "orbital make-up of the electronic states", "method": {"name": "r²SCAN+U (U = 1.7 eV on Mn), with Löwdin's projections of the states", "program": "our DFT code", "known_error": "In our tests on eleven compounds of Cr to Ni, VASP's U, which acts on other orbitals than our DFT code's, gave the d states 1 to 9 points more of the valence edge, in one made the lowest empty state another band's, and moved the d states' centre up by up to 0.4 eV and the anion's p down by up to 0.6 in the five where those were compared, while another choice of orbitals often changes a share by 10 to 60% of itself."}, "notes": ["Our DFT code projects the states on free atoms' orbitals, made orthogonal by Löwdin's method, and our own script averages over energy, so counts and shares are approximate.", "A shell's centre is the mean energy of the middle 80% of its filled states, over all its element's atoms, and its marks are the means around their 10% and 90% points. Its count includes its share of the bonds, so a formally empty shell has one too.", "What a shell has below the lowest energy that is counted, as in the 2s bands of N, O and F, is left out, so its count can be short.", "Energies are from the valence-band top, and states are counted down to −12 eV. A shell may have gaps between its marks, so its centre is a mean and needn't be a level. Weight in a distant band can pull a mark far out, and the centre too.", "The U lowers the filled states of the shell that it acts on and raises the empty ones, so these figures depend on its size.", "The shares of the highest filled and the lowest empty state are means over any states that are degenerate with them. Those within 0.3 eV can differ, since a flatter band nearby can outweigh that state.", "The rest of the states lies in shells that aren't named, such as most elements' outer s, or in no orbital, as between the atoms. Most metals' empty p shells aren't projected on, so their neighbours' counts and shares take in part of that weight.", "The empty d shell of Sr is projected on for the shares, and not for the counts.", "The d shell of Sr is wide enough to take in part of the neighbours' states, so its weight in the filled states can be too high.", "The remaining notes are on the crystal's structure and ground state.", "In our tests on oxides, the gap in r²SCAN with a U missed measured ones by 0.5 eV on average, and was about as often too wide as too narrow.", "r²SCAN+U can choose the wrong magnetic order, or give one to a crystal that really has none."], "caution": "The crystal's structure or ground state is in some doubt; see the notes after the results.", "structure": {"cell": {"a": 3.797, "c": 27.673}, "sites": [["Sr", "4e", 0, 0, 0.2984], ["Sr", "4e", 0, 0, 0.4321], ["Mn", "2a", 0, 0, 0], ["Mn", "4e", 0, 0, 0.1389], ["O", "4c", 0, 0.5, 0], ["O", "4e", 0, 0, 0.0688], ["O", "4e", 0, 0, 0.2076], ["O", "8g", 0, 0.5, 0.1383]], "relaxed_in": "r²SCAN+U (U = 1.7 eV on Mn)", "starting_structure": "a calculated one from the Alexandria database"}, "values": {"filled_shells": {"Mn 3d": {"electrons_per_atom": 4.8, "centre_eV": -4.3, "lower_mark_eV": -5.5, "upper_mark_eV": -1.3}, "O 2p": {"electrons_per_atom": 5.1, "centre_eV": -2.38, "lower_mark_eV": -5.2, "upper_mark_eV": -0.6}}, "shares_within_0.3_eV_of_the_valence_band_top_percent": {"O 2p": 97, "Sr 4d": 2, "Mn 3d": 1, "the rest": 1}, "shares_within_0.3_eV_of_the_conduction_band_bottom_percent": {"Mn 3d": 80, "O 2p": 11, "Sr 4d": 1, "the rest": 9}, "shares_of_the_highest_filled_state_percent": {"O 2p": 98, "Sr 4d": 1}, "shares_of_the_lowest_empty_state_percent": {"Mn 3d": 85, "O 2p": 5, "Sr 4d": 1, "the rest": 9}}, "ground_state": {"method": "r²SCAN+U", "program": "our DFT code", "energy_above_hull_meV_per_atom": 20, "magnetic_order": "antiferromagnetic"}, "notes_on_the_results": {"notes": ["The remaining notes are on the crystal's structure and ground state.", "Another structure of this formula, a measured one (COD 1519040) in space group Cmce, lies 15 meV per atom below the crystal."]}, "run_times": {"this_property": ["Our DFT code, r²SCAN+U single point with density of states, 2 runs (34 atoms, 6×6×6 k-mesh, 11×11×11 k-mesh for the density of states, spin-polarised): 3.1 to 3.2 min each on 16 vCPUs (AMD EPYC).", "Of these, the runs added for the analysis of the shells (methods run: r²SCAN+U) used 51 vCPU-minutes.", "Of these, the runs added for the analysis of the band edges (methods run: r²SCAN+U) used 49 vCPU-minutes.", "A calculation may also rest on runs that weren't added for it."]}}